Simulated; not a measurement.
{"formula": "Mg2NF", "space_group": "I4_1/amd", "property": "surface energy and band edges", "of": {"face": "(1 0 1)", "termination": "F, with Mg at 0.14 Å beneath it as cut"}, "method": {"name": "r²SCAN on a slab, with HSE06 for the band edges that are marked so", "program": "dft", "known_error": "In our tests on ten faces, ionisation energies were on average 0.4 eV off in HSE06 and 0.8 in r²SCAN, and up to 1.1 and 1.7 too low (MgO), and seven faces' affinities 0.3 and 0.4 eV off on average, and up to 0.9 and 1.2; the surface energy is untested."}, "notes": ["The band edges are the crystal's own, and leave out the face's states in the gap.", "The cut breaks 8.8 Mg–F (2.12 Å) and 8.8 Mg–N (2.12 Å) bonds per nm², for the two new faces together.", "The slab is bare and stoichiometric. A learned potential (PET-OMat) chose its cut and starting positions, from which r²SCAN relaxed it, with its middle held. A reconstruction may have been missed.", "The remaining notes are on the crystal's structure and ground state.", "The gap in r²SCAN is typically 20 to 30% too narrow, by our tests."], "caution": "Some of these results are doubtful; see the notes after them.", "values": {"surface_energy_J_per_m2": 1.07, "ionisation_energy_eV": 3.8, "electron_affinity_eV": 0.89, "ionisation_energy_hse06_eV": 4.26, "electron_affinity_hse06_eV": 0.66, "gap_at_face_eV": 2.3, "empty_surface_states_below_conduction_bottom_eV": 0.61, "tensile_surface_stress_averaged_over_directions_N_per_m": 1.8, "outer_atoms_move_out_from_slab_middle_A": {"F": 0.06}}, "structure": {"origin_choice": 2, "cell": {"a": 4.173, "c": 10.054}, "sites": [["Mg", "8e", 0, 0.25, 0.0874], ["N", "4a", 0, 0.75, 0.125], ["F", "4b", 0, 0.25, 0.375]], "relaxed_in": "r²SCAN", "starting_structure": "a calculated one from the Materials Project", "slab": {"atoms": 40, "thickness_A": 19.3, "surface_cell": {"a": 4.17, "b": 5.83, "gamma": 111.0}}}, "ground_state": {"method": "r²SCAN", "program": "dft", "energy_above_hull_meV_per_atom": 4, "magnetic_order": "none"}, "notes_on_the_results": {"notes": ["The lowest of the face's empty states lies only 1.50 eV under the vacuum level, and so may reach well outside the face."]}, "run_times": {"this_property": ["The learned potential PET-OMat, first guess at the structure, which DFT may not use (8 atoms): 8 s on 4 vCPUs (Intel Xeon).", "The learned potential PET-OMat, screening and relaxations of candidate slabs, 3 runs (at most 128 atoms): from 38 s (1 face) to 3.4 min (12 faces) on 16 vCPUs (AMD EPYC), summing to 4.7 min.", "r²SCAN relaxation in a fixed cell, 3 runs (cell with vacuum): from 17 s (24 atoms, 16 k-points, 4 steps) to 29 s (24 atoms, 16 k-points, 5 steps) on 4 vCPUs (Intel Xeon), summing to 73 s.", "r²SCAN relaxation in a fixed cell, 3 runs (cell with vacuum): from 9 s (32 atoms, 16 k-points, 2 steps) to 32 s (64 atoms, 8 k-points, 5 steps) on 16 vCPUs (AMD EPYC), summing to 54 s.", "r²SCAN single point, 10 runs: from 3 s (8 atoms, 120 k-points) to 23 s (40 atoms, 6 k-points, cell with vacuum) on 4 vCPUs, summing to 2.0 min.", "r²SCAN single point, 2 runs (cell with vacuum): 13 s (40 atoms, 25 k-points) and 16 s (64 atoms, 10 k-points) on 16 vCPUs (AMD EPYC).", "r²SCAN single point with band energies, 3 runs (cell with vacuum): from 13 s (32 atoms, 25 k-points, bands at 39 k-points) to 35 s (64 atoms, 10 k-points, bands at 21 k-points) on 16 vCPUs (AMD EPYC), summing to 65 s.", "r²SCAN single point with band energies, 2 runs (8 atoms, bands at 1 k-point): 5 s (75 k-points) and 7 s (147 k-points) on 4 vCPUs (AMD EPYC).", "HSE06 single point with band energies (8 atoms, 147 k-points, bands at 2 k-points): 13 s on 16 vCPUs (AMD EPYC).", "HSE06 single point, 3 runs (cell with vacuum): from 34 s (24 atoms, 9 k-points) to 2.7 min (40 atoms, 6 k-points) on 16 vCPUs (AMD EPYC), summing to 4.0 min.", "Together these used 3.3 vCPU-hours.", "These runs were for 3 cuts of its faces together."]}}